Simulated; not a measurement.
{"formula": "Y2Mo4O15", "space_group": "P2_1/c", "property": "infrared spectrum", "method": {"name": "r²SCAN, from the harmonic vibrations at Γ and the Born charges", "program": "dft", "known_error": "In our tests of r²SCAN on 200 measured infrared and Raman lines of 41 crystals, half of the frequencies were within 1.6% and nine in ten within 7%, soft ones worst, but no intensity was compared with a measurement."}, "notes": ["By symmetry, the optical modes are 30Ag + 30Bg, seen in Raman spectra alone; and 32Au + 31Bu, seen in infrared spectra alone.", "The lines are at their harmonic, transverse frequencies. Stability away from Γ wasn't calculated. Only some are described one by one, mostly the strongest. Intensities are areas, averaged over directions and for a mole of the formula as it's written. A relative one has the largest as 100, and is null where symmetry forbids the line. Brackets give the direction of the field that is absorbed. Only the main shares of the kinetic energy are given. A line with no motion named may still stretch bonds.", "The remaining notes are on the crystal's structure and ground state.", "In a wide-gap oxide of Ti, V, Nb, Ta, Mo or W, the gap in r²SCAN is typically 0 to 15% below the measured edge of absorption, by our tests."], "caution": "Some of these results are doubtful; see the notes after them.", "structure": {"cell": {"a": 6.819, "b": 9.604, "c": 10.588, "beta": 105.27}, "sites": [["Y", "4e", 0.2891, 0.023, 0.7246], ["Mo", "4e", 0.1197, 0.0962, 0.1551], ["Mo", "4e", 0.4196, 0.7434, 0.9893], ["O", "2a", 0, 0, 0], ["O", "4e", 0.0523, 0.0292, 0.2913], ["O", "4e", 0.1107, 0.2227, 0.6461], ["O", "4e", 0.2558, 0.6352, 0.3843], ["O", "4e", 0.2815, 0.6528, 0.0821], ["O", "4e", 0.3768, 0.0567, 0.1812], ["O", "4e", 0.3801, 0.168, 0.9006], ["O", "4e", 0.4791, 0.1267, 0.604]], "relaxed_in": "r²SCAN", "starting_structure": "a measured one from the Crystallography Open Database"}, "values": {"infrared_active_lines": 63, "strongest_line_cm-1": 862, "its_intensity_km_per_mol": 2586, "total_intensity_km_per_mol": 18650, "highest_polar_longitudinal_frequency_cm-1": 999, "lines": [{"frequency_cm-1": 50, "symmetry": "Au (∥ b)", "relative_intensity": 0, "raman_active": false, "kinetic_energy": "O 59%, Mo 41%"}, {"frequency_cm-1": 775, "symmetry": "Au (∥ b)", "relative_intensity": 44, "raman_active": false, "kinetic_energy": "O 84%, Mo 16%", "motion": "stretches Mo–O antisymmetrically"}, {"frequency_cm-1": 776, "symmetry": "Bu (⊥ b)", "relative_intensity": 57, "raman_active": false, "kinetic_energy": "O 83%, Mo 16%", "motion": "stretches Mo–O antisymmetrically"}, {"frequency_cm-1": 807, "symmetry": "Bu (⊥ b)", "relative_intensity": 79, "raman_active": false, "kinetic_energy": "O 81%, Mo 19%", "motion": "stretches Mo–O antisymmetrically"}, {"frequency_cm-1": 808, "symmetry": "Au (∥ b)", "relative_intensity": 38, "raman_active": false, "kinetic_energy": "O 81%, Mo 19%", "motion": "stretches Mo–O antisymmetrically"}, {"frequency_cm-1": 841, "symmetry": "Bu (⊥ b)", "relative_intensity": 56, "raman_active": false, "kinetic_energy": "O 80%, Mo 20%", "motion": "stretches Mo–O antisymmetrically"}, {"frequency_cm-1": 847, "symmetry": "Au (∥ b)", "relative_intensity": 97, "raman_active": false, "kinetic_energy": "O 78%, Mo 22%", "motion": "stretches Mo–O antisymmetrically"}, {"frequency_cm-1": 852, "symmetry": "Bu (⊥ b)", "relative_intensity": 31, "raman_active": false, "kinetic_energy": "O 81%, Mo 19%", "motion": "stretches Mo–O antisymmetrically"}, {"frequency_cm-1": 862, "symmetry": "Bu (⊥ b)", "relative_intensity": 100, "raman_active": false, "kinetic_energy": "O 80%, Mo 20%", "motion": "stretches Mo–O antisymmetrically"}, {"frequency_cm-1": 985, "symmetry": "Bg", "relative_intensity": null, "raman_active": true, "kinetic_energy": "O 86%", "motion": "stretches Mo–O antisymmetrically"}], "all_absorbing_lines_cm-1": [50, 66, 67, 71, 83, 99, 100, 107, 114, 127, 129, 146, 146, 154, 155, 168, 169, 189, 192, 200, 201, 206, 216, 218, 234, 257, 267, 276, 277, 286, 287, 304, 309, 309, 319, 328, 342, 344, 346, 348, 356, 372, 374, 390, 391, 404, 408, 775, 776, 807, 808, 828, 841, 847, 852, 862, 870, 941, 956, 962, 964, 976, 977], "their_relative_intensities": [0, 0, 0, 0, 0, 1, 0, 2, 0, 2, 0, 1, 0, 0, 1, 2, 11, 17, 12, 0, 9, 2, 7, 1, 11, 4, 7, 3, 12, 3, 0, 0, 9, 1, 1, 8, 2, 0, 1, 2, 5, 1, 0, 15, 0, 3, 1, 44, 57, 79, 38, 4, 56, 97, 31, 100, 20, 10, 6, 18, 2, 2, 0]}, "ground_state": {"method": "r²SCAN", "program": "dft", "energy_above_hull_meV_per_atom": 0, "magnetic_order": "none"}, "notes_on_the_results": {"notes": ["The second strongest line, at 847 cm⁻¹, is 97% as strong as the strongest, so a small error could make them change places.", "The Born charges, as means over directions and each element's atoms, are 4.93 for Y, 4.33 for Mo and −1.81 for O."]}, "run_times": {"this_property": ["r²SCAN DFPT Γ-point phonons, permittivity and Born charges with their ground state (42 atoms, 20 k-points): 34 min on 16 vCPUs (AMD EPYC)."]}}